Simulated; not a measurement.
{"reaction": "[CuF₃(H₂O)₃] + e⁻ ⇌ [CuF₃(H₂O)₃]⁻", "what": "Reduction of Cu(III) with 3 × fluoride, at a net charge of 0, to Cu(II), with no proton", "ligand": {"name": "fluoride", "as_a_neutral_molecule": "HF", "SMILES_without_its_movable_protons,_and_with_its_donors_numbered": "[F-:1]"}, "about": "An equilibrium in water at 25 °C and infinite dilution, of the sort that decides what wet etches, cleans and polishes dissolve and keep in solution. A complex here has one central atom, and is given in its lowest form found, with whatever number of bound waters that has. Ions and ligands are crossed to fill series, so many of these species would really precipitate, polymerise or react further, or form too slowly to be seen, and none of that is considered.", "series": ["Reduction of M(III) with 3 × fluoride, at a net charge of 0, to M(II), with no proton", "Reduction of Cu(III) with 3 × L, at a net charge of 0, to Cu(II), with no proton", "Reduction of Cu(III) with n × fluoride, at a net charge of +3 − n, to Cu(II), with no proton", "Reduction of Cu(III) with 3 × fluoride, at a net charge of q, to Cu(II), with no proton"], "method": {"solvent": "There are two models of the water, both inside a continuum. The fuller one gives each solute 12 explicit outer waters, beyond any that are bound to its centre. The other has no outer waters. The continuum has no hydrogen bonds, and hydrates small or highly charged ions too weakly, so without outer waters a reaction that neutralises charge is often too favourable by many powers of ten.", "structures": "The learned potential OrbMol-v2, with a cheap continuum and corrections from DFT, searched the number of bound waters, the donors, the protons' places, the shape and the conformation. The lowest forms were then relaxed in B3LYP-D4 by PySCF, in C-PCM water with SMD's radii, with def2-SVP on H to F, def2-TZVP on heavier atoms (less the main groups' f functions), and diffuse functions on N, chalcogens and halogens. They were ranked by their free energy in ωB97M-V, the main method, less 8 kJ/mol for each bound water, which is our estimate of its gain from outer waters. The lowest was given outer waters, as were any close second and any likely form with one or two more bound waters, which may last only among outer ones. The lowest of those was then taken, by that method and the potential's vibrations, or by DFT's own where those were in doubt. It's used in every method. The model with no outer waters uses the form from which that cluster was begun, which needn't be its own lowest. Except under its clusters, a species is described below as it is with no outer waters.", "outer_waters": "The learned potential searched about 250 arrangements of the outer waters on that form, and B3LYP-D4 relaxed the whole of the likeliest cluster in which the solute keeps its protons and ligands. Its vibrations are from one-sided differences of DFT's forces, less the potential's estimate of their anharmonic error. A solute X has the chemical potential of X(H₂O)₁₂, less that of (H₂O)₁₂ at a twelfth of the liquid's concentration. One minimum so stands for the liquid's many arrangements. Bound waters may come off as it relaxes, which leaves more than 12 outer ones, and those further ones are subtracted at water's own chemical potential. The solute's conformation isn't searched again among the waters, so it may keep an inner hydrogen bond that they would really open. A free ligand, or an ion with only water's ligands, usually has the mean of two or three independent searches. Any CCSD(T) value with outer waters is ωB97M-V's, plus what CCSD(T) changes in the reaction without them, in which each proton is for this counted as H₃O⁺ less H₂O. There is none if a species has another form among the waters.", "free_energies": "All methods share the terms for nuclear motion: a rigid rotor with B3LYP-D4's unscaled harmonic vibrations, from differences of its forces, with Grimme's free-rotor entropy for modes under about 100 cm⁻¹. Small imaginary wavenumbers, which waters' nearly free turns often give, count as real. The terms include the spin's multiplicity and the symmetry number, which for a complex and its clusters is that of its donors on the nearest ideal polyhedron, halved if it's chiral and its ligand isn't. A linear complex has the whole molecule's, if that is larger. Other forms, conformers and orbital degeneracy aren't counted. Solutes are at 1 mol/L, and water is the pure liquid.", "stand_ins": "So it searched again, with a closed-shell element standing in for the centre, for the forms and outer waters of [CuF₃(H₂O)]⁻. DFT relaxed both results with the real element, and the second was taken if it was clearly lower or a new form.", "energies": "Final energies are single points by PySCF, in the def2-TZVPD basis with density fitting, in SMD's continuum of water at 25 °C, with SMD18's radii for Br and I and at least 2 Å for each metal. Elements past Kr have def2's scalar-relativistic core potentials, and there is no other relativity, no spin–orbit coupling and no counterpoise correction. The second continuum is C-PCM, with 1.2 times the van der Waals radii (1.32 Å for H, and at least 2.4 Å for metals) and no surface tensions. The values in a vacuum are on the same structures. There most ions with two or more negative charges don't bind their last electrons, which only the basis holds in. Open shells are unrestricted. Several fillings of the centre's open shell were tried where its levels lie close.", "water": "With outer waters, a water molecule's chemical potential is the step from (H₂O)₁₂ to (H₂O)₁₃, by the means of about 16 searches of each. Without them, it's that of one molecule in the continuum, at 55.34 mol/L.", "protons": "With outer waters, the proton's chemical potential is calculated, as the step from (H₂O)₁₂ to H⁺(H₂O)₁₂. Without them it isn't calculated: its hydration free energy is −1112.5 kJ/mol, which Tissandier and colleagues derived from measurements (as given by Kelly, Cramer and Truhlar, J. Phys. Chem. B 111, 408).", "electrons": "The electron is at the standard hydrogen electrode, with H₂ gas at 1 bar calculated in the same method.", "properties": "Charges, spins and Wiberg's bond orders are of ωB97M-V's orbitals in SMD, in intrinsic atomic orbitals that are built on the free atoms' Hartree–Fock orbitals. The frontier levels are that calculation's too, where the lowest empty one is often a diffuse state, and the dipole is about the centre of mass.", "tests": "Of 464 species that were searched again with twice the starts, 13 came out over 14 kJ/mol lower with outer waters, which is 2.5 powers of ten in a constant, and 13 as much higher. The largest fall was 25 kJ/mol. Of 925 searches of outer waters on ions that had several, 1 ended over 25 kJ/mol above their middle one, or the lower of two. Such a stray is left out, but wouldn't be noticed in a complex with a ligand, which nearly always has only one. In 189 reactions with no outer waters, ωB97M-V/def2-QZVPPD was 2.9 kJ/mol from the main method on average (4.2% of their free energies' mean size). In 189 reactions with no outer waters, ωB97M-V by Psi4 was 0.9 kJ/mol from the main method on average (1.3% of their free energies' mean size).", "runs": "The runs below include those on rival forms, whose warnings needn't apply to the forms that are used."}, "results": [{"model": "with 12 outer waters", "equation": "[CuF₃(H₂O)₃] + e⁻ ⇌ [CuF₃(H₂O)₃]⁻", "known_error": "Against 76 potentials that were measured, or follow from measured constants, ωB97M-V's values with 12 outer waters were 0.20 V off on average (34% of their mean size), with a mean error of +0.12. The other methods' average misses were: PBE0-D3(BJ) 0.19, r²SCAN-D4 0.31, CCSD(T) 0.08 (on 12). Between like-charged cases that differ only in the ion or the ligand, the 104 changes were off by 35% of their measured mean size, and 96% of the 83 of 0.2 V or more had the right sign. Within one oxidation state, the 46 changes were off by 14% of their measured mean size, and 100% of the 35 of 0.2 V or more had the right sign. The check of ωB97M-V, whose marks were 0.3 V, 50% and 85%, was passed. For the 5 with this case's charges, the mean error was +0.05, with a standard deviation of 0.33. Too few have this ion or this ligand to give an error for those.", "scatter": "Independent searches of one solute's outer waters scatter by about 6 kJ/mol, which here is a standard deviation of about 0.08 in the value.", "standard potential against the hydrogen electrode, in V": {"ωB97M-V": 2.84, "PBE0-D3(BJ)": 2.75, "r²SCAN-D4": 1.94}, "agreement": "The 3 methods agree in sign, and span 0.90, or 32% of ωB97M-V's value. They share the structures and the model of the water, whose errors aren't in that spread."}, {"model": "with no outer waters", "equation": "[CuF₃(H₂O)₃] + e⁻ ⇌ [CuF₃(H₂O)]⁻ + 2 H₂O", "known_error": "Against 76 potentials that were measured, or follow from measured constants, ωB97M-V's values with no outer waters were 0.47 V off on average (83% of their mean size), with a mean error of +0.43. The other methods' average misses were: PBE0-D3(BJ) 0.36, r²SCAN-D4 0.27, LC-ωPBE-D3(BJ) 0.44, CCSD(T) 0.29 (on 12). Between like-charged cases that differ only in the ion or the ligand, the 104 changes were off by 29% of their measured mean size, and 99% of the 83 of 0.2 V or more had the right sign. Within one oxidation state, the 46 changes were off by 18% of their measured mean size, and 100% of the 35 of 0.2 V or more had the right sign. The check of ωB97M-V, whose marks were 0.3 V, 50% and 85%, was missed. For the 5 with this case's charges, the mean error was +0.32, with a standard deviation of 0.23. Too few have this ion or this ligand to give an error for those.", "standard potential against the hydrogen electrode, in V": {"ωB97M-V": 2.66, "PBE0-D3(BJ)": 2.39, "r²SCAN-D4": 1.59, "LC-ωPBE-D3(BJ)": 2.62}, "agreement": "The 4 methods agree in sign, and span 1.07, or 40% of ωB97M-V's value. They share the structures and the model of the water, whose errors aren't in that spread.", "in_another_continuum": {"ωB97M-V in C-PCM": 2.7}}], "free_energy's_parts_kJ_per_mol, with H₂ as the reductant": {"ωB97M-V energy in a vacuum": 1167.4, "ωB97M-V SMD solvation": -226.3, "the protons' cited hydration": -1112.5, "B3LYP-D4 nuclear motion, with spin and symmetry": -85.5, "total with no outer waters": -256.9, "ωB97M-V change to the model with outer waters": -16.6, "total with 12 outer waters": -273.6}, "species": [{"species": "[CuF₃(H₂O)₃]", "spin": "triplet", "spins_tried": ["singlet", "triplet"], "ωB97M-V_⟨S²⟩": 2.007, "coordination_number": 6, "shape": "octahedral", "opposite_each_other": ["F and H₂O", "F and H₂O", "F and H₂O"], "bonds_to_the_centre": [{"donor": "F", "B3LYP-D4_lengths_Å": [1.878, 1.879, 1.88], "ωB97M-V_bond_orders": [0.34, 0.34, 0.34]}, {"donor": "H₂O", "B3LYP-D4_lengths_Å": [2.058, 2.061, 2.062], "ωB97M-V_bond_orders": [0.17, 0.17, 0.17]}], "ωB97M-V_charges_e": {"Cu": 1.83, "F, on average": -0.72, "H₂O, on average": 0.11}, "ωB97M-V_spin_on_the_centre": 1.15, "most_positive_proton": {"on": "O", "ωB97M-V_charge_e": 0.441, "B3LYP-D4_bond_length_Å": 0.974}, "ωB97M-V_levels_eV": {"highest filled": -11.883, "lowest empty": -2.628}, "ωB97M-V_dipole_D": 11.04, "ωB97M-V_SMD_solvation_energy_kJ_per_mol": -164.5, "B3LYP-D4_zero_point_energy_kJ_per_mol": 211.7, "symmetry_number": 3, "searched": {"relaxations by the learned potential": 352, "constitutions ranked by DFT": 15, "forms that DFT began to relax": 19}, "other_forms": [{"form": "[CuF₃(H₂O)₂]", "spin": "singlet", "shape": "square pyramidal", "donors": {"F": 3, "H₂O": 2}, "free_energy_above_it_with_no_outer_waters_kJ_per_mol": {"ωB97M-V": 21.8, "PBE0-D3(BJ)": 20.2, "r²SCAN-D4": 26.4, "LC-ωPBE-D3(BJ)": 8.3}}], "B3LYP-D4_harmonic_wavenumbers_cm⁻¹": "84 110 133 135 140 167 175 183 199 204 208 226 302 304 361 472 473 481 581 591 597 656 673 680 1569 1572 1577 3716 3718 3722 3790 3791 3796", "B3LYP-D4_atoms_Å": "Cu 0.000 0.000 0.000; F -1.592 -0.403 0.911; F -0.883 0.677 -1.514; F 0.204 1.684 0.811; O 1.011 -0.916 1.545; O -0.003 -1.837 -0.933; O 1.838 0.308 -0.873; H 1.738 -0.354 1.867; H 0.397 -0.998 2.297; H -0.818 -1.931 -1.458; H -0.028 -2.565 -0.287; H 1.785 0.155 -1.833; H 2.055 1.252 -0.774", "its_clusters_with_outer_waters": [{"hydrogen_bonds_given_to_the_outer_waters": 5, "hydrogen_bonds_taken_from_them": 4, "ωB97M-V_charge_on_them_e": 0.27, "B3LYP-D4_bonds_to_the_centre_Å": {"F": [1.888, 1.889, 1.944], "H₂O": [1.994, 2.04, 2.047]}, "ωB97M-V_chemical_potential_less_that_with_no_outer_waters_kJ_per_mol": -16.3}], "the_first_cluster's_B3LYP-D4_atoms_Å": "Cu 0.000 0.000 0.000; F -1.661 -0.691 0.736; F -0.914 0.729 -1.482; F -0.141 1.593 1.005; O 0.967 -0.913 1.556; O 0.311 -1.730 -1.036; O 1.737 0.644 -0.739; H 1.822 -0.454 1.738; H 0.386 -0.802 2.364; H -0.420 -1.906 -1.703; H 0.296 -2.476 -0.415; H 1.845 0.356 -1.695; H 1.761 1.660 -0.766; O -1.931 -3.331 1.167; H -1.283 -3.847 0.663; H -1.739 -2.386 0.957; O -3.536 -1.105 -1.226; H -2.896 -0.828 -0.535; H -3.970 -1.902 -0.842; O 2.057 3.220 -0.905; H 2.525 3.189 -1.772; H 2.748 3.334 -0.211; O 3.784 3.224 1.267; H 4.721 3.410 1.100; H 3.741 2.253 1.422; O 2.100 0.109 -3.306; H 1.258 -0.115 -3.791; H 2.715 -0.617 -3.493; O 3.370 0.442 1.451; H 3.066 0.420 0.517; H 4.163 -0.116 1.486; O -0.236 -0.418 -4.544; H -0.163 -0.852 -5.407; H -0.774 -1.031 -3.989; O -4.456 -3.429 0.021; H -3.571 -3.522 0.447; H -4.525 -4.184 -0.583; O -0.922 -0.651 3.421; H -1.118 -1.575 3.708; H -1.494 -0.523 2.639; O 3.052 2.736 -3.441; H 4.013 2.713 -3.563; H 2.768 1.794 -3.474; O -1.611 -2.074 -2.814; H -2.405 -1.740 -2.305; H -1.817 -2.985 -3.075; O -1.527 -3.315 3.900; H -0.742 -3.837 4.127; H -1.650 -3.445 2.929"}, {"species": "[CuF₃(H₂O)]⁻", "spin": "doublet", "spins_tried": ["doublet"], "ωB97M-V_⟨S²⟩": 0.752, "coordination_number": 4, "shape": "square planar", "opposite_each_other": ["F and F", "F and H₂O"], "bonds_to_the_centre": [{"donor": "F", "B3LYP-D4_lengths_Å": [1.889, 1.89, 1.892], "ωB97M-V_bond_orders": [0.23, 0.23, 0.24]}, {"donor": "H₂O", "B3LYP-D4_lengths_Å": [2.047], "ωB97M-V_bond_orders": [0.15]}], "ωB97M-V_charges_e": {"Cu": 1.48, "F, on average": -0.85, "H₂O": 0.08}, "ωB97M-V_spin_on_the_centre": 0.76, "most_positive_proton": {"on": "O", "ωB97M-V_charge_e": 0.434, "B3LYP-D4_bond_length_Å": 0.972}, "ωB97M-V_levels_eV": {"highest filled": -10.341, "lowest empty": 0.241}, "ωB97M-V_dipole_D": 9.52, "ωB97M-V_SMD_solvation_energy_kJ_per_mol": -329.3, "B3LYP-D4_zero_point_energy_kJ_per_mol": 76.4, "symmetry_number": 2, "searched": {"relaxations by the learned potential": 704, "constitutions ranked by DFT": 24, "forms that DFT began to relax": 25}, "other_forms": [{"form": "[CuF₃(H₂O)₂]⁻", "spin": "doublet", "shape": "square pyramidal", "donors": {"F": 3, "H₂O": 2}, "free_energy_above_it_with_no_outer_waters_kJ_per_mol": {"ωB97M-V": 2.9, "PBE0-D3(BJ)": 6.5, "r²SCAN-D4": 3.5, "LC-ωPBE-D3(BJ)": 8.2}}], "B3LYP-D4_harmonic_wavenumbers_cm⁻¹": "55 97 178 196 207 223 290 420 444 469 491 603 1548 3739 3821", "B3LYP-D4_atoms_Å": "Cu 0.000 0.000 0.000; F -1.293 1.251 -0.581; F 1.416 0.846 -0.926; F 1.122 -1.306 0.776; O -1.564 -1.004 0.859; H -2.297 -0.404 1.075; H -1.317 -1.449 1.687", "forms_compared_with_outer_waters": {"about": "Each is from its own search, and as DFT left it. Their free energies are by ωB97M-V and the learned potential's vibrations, and are unsure by about 10 kJ/mol. ", "forms": [{"form": "[CuF₃(H₂O)₃]⁻", "spin": "doublet", "shape": "octahedral", "donors": {"F": 3, "H₂O": 3}, "free_energy_kJ_per_mol": 0}, {"form": "[CuF₃(H₂O)₂]⁻", "spin": "doublet", "shape": "square pyramidal", "donors": {"F": 3, "H₂O": 2}, "free_energy_kJ_per_mol": 1}, {"form": "[CuF₃(H₂O)₂]⁻", "spin": "doublet", "shape": "trigonal bipyramidal", "donors": {"F": 3, "H₂O": 2}, "free_energy_kJ_per_mol": 1}]}, "its_clusters_with_outer_waters": [{"its_form_in_this_cluster": {"form": "[CuF₃(H₂O)₃]⁻", "spin": "doublet", "shape": "octahedral", "donors": {"F": 3, "H₂O": 3}}, "hydrogen_bonds_given_to_the_outer_waters": 5, "hydrogen_bonds_taken_from_them": 7, "ωB97M-V_charge_on_them_e": -0.14, "B3LYP-D4_bonds_to_the_centre_Å": {"F": [1.952, 1.953, 1.954], "H₂O": [2.015, 2.475, 2.575]}, "ωB97M-V_chemical_potential_less_that_with_no_outer_waters_kJ_per_mol": -58.0}], "the_first_cluster's_B3LYP-D4_atoms_Å": "Cu 0.000 0.000 0.000; F -0.934 1.696 -0.245; F 1.705 0.938 -0.180; F 0.884 -1.698 0.389; O -1.784 -0.903 0.248; H -2.534 -0.363 -0.120; H -1.853 -1.773 -0.229; O -2.505 0.723 -3.253; H -2.195 1.647 -3.110; H -1.700 0.194 -3.032; O 2.075 1.184 -2.810; H 2.004 1.207 -1.825; H 2.651 0.409 -2.980; O -1.326 3.111 -2.415; H -1.154 2.627 -1.567; H -1.922 3.836 -2.176; O -2.138 2.149 2.039; H -1.782 2.037 1.121; H -3.000 1.707 2.029; O -2.091 -3.252 -1.076; H -2.229 -3.062 -2.017; H -1.187 -3.647 -1.026; O -3.836 0.439 -0.896; H -3.436 0.531 -1.802; H -4.596 -0.150 -1.011; O 3.432 -1.320 -2.874; H 3.524 -1.294 -1.883; H 4.306 -1.561 -3.216; O 3.422 -1.082 -0.172; H 3.020 -0.182 -0.162; H 2.625 -1.600 0.077; O 0.525 -3.955 -0.804; H 0.894 -4.698 -0.305; H 0.706 -3.130 -0.273; O -0.157 -0.444 -2.430; H 0.189 -1.325 -2.714; H 0.546 0.183 -2.715; O 1.083 -2.779 -3.247; H 1.971 -2.363 -3.168; H 0.986 -3.326 -2.437; O 0.010 0.439 2.537; H -0.272 -0.409 2.913; H -0.800 0.998 2.546"}], "run_times": ["a search by a learned potential (OrbMol-v2, with a cheap continuum), with single points and forces by B3LYP-D4 in C-PCM water in PySCF, 3 runs (13 atoms): 122 to 185 s each on 8 vCPUs (AMD EPYC, Intel Xeon).", "relaxation of the likeliest forms by B3LYP-D4 in C-PCM water, in PySCF, 6 runs (10 to 13 atoms): 248 to 841 s each on 8 vCPUs (AMD EPYC, Intel Xeon).", "a search by a learned potential (OrbMol-v2, with a cheap continuum), with single points by B3LYP-D4 in C-PCM water in PySCF, 2 runs (3 to 10 atoms): 18 to 114 s each on 8 vCPUs (AMD EPYC).", "relaxation of the likeliest forms by B3LYP-D4 in C-PCM water, in PySCF (3 atoms): 17 s on 4 vCPUs (AMD EPYC).", "vibrations by B3LYP-D4 in C-PCM water, in PySCF, 5 runs (2 to 10 atoms): 5 to 227 s each on 4 vCPUs (AMD EPYC).", "def2-TZVPD single points in PySCF, in four functionals in SMD water, and in ωB97M-V also in C-PCM and a vacuum, 13 runs (2 to 13 atoms): 5 to 444 s each on 4 vCPUs (AMD EPYC, Intel Xeon).", "vibrations by B3LYP-D4 in C-PCM water, in PySCF (13 atoms): 241 s on 16 vCPUs (AMD EPYC).", "a search of outer waters by a learned potential (OrbMol-v2, with a cheap continuum), 4 runs (43 to 49 atoms): 461 to 988 s each on 32 vCPUs (AMD EPYC, Intel Xeon).", "relaxation with outer waters by B3LYP-D4 in C-PCM water, in PySCF, 7 runs (43 to 49 atoms): 698 to 1,796 s each on 16 vCPUs (AMD EPYC).", "vibrations with outer waters by B3LYP-D4 in C-PCM water, in PySCF, 5 runs (43 to 49 atoms): 1,119 to 1,803 s each on 32 vCPUs (AMD EPYC).", "def2-TZVPD single points in PySCF, in three functionals in SMD water, 4 runs (43 to 49 atoms): 785 to 1,366 s each on 16 vCPUs (AMD EPYC, Intel Xeon).", "a search by a learned potential (OrbMol-v2, with a cheap continuum and a closed-shell stand-in for the centre), with single points by B3LYP-D4 in C-PCM water in PySCF (10 atoms): 100 s on 8 vCPUs (AMD EPYC).", "a search by a learned potential (OrbMol-v2, with a cheap continuum and a closed-shell stand-in for the centre), with single points and forces by B3LYP-D4 in C-PCM water in PySCF (13 atoms): 149 s on 8 vCPUs (Intel Xeon).", "a search for forms with more bound waters by a learned potential (OrbMol-v2, with a cheap continuum), with single points by B3LYP-D4 in C-PCM water in PySCF (13 atoms): 41 s on 8 vCPUs (Intel Xeon).", "a search of outer waters by a learned potential (OrbMol-v2, with a cheap continuum), with a closed-shell stand-in for the centre, 3 runs (43 to 49 atoms): 586 to 1,258 s each on 32 vCPUs (AMD EPYC, Intel Xeon).", "relaxation by B3LYP-D4 in C-PCM water, in PySCF (2 atoms): 17 s on 4 vCPUs (AMD EPYC)."]}